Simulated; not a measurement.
{"film": "Ru", "face": "Ru(10-15)", "precursor": "Ru(Me-amd)2(CO)2", "co_reactants": ["H2"], "abbreviations": {"HMe-amd": "N,N'-dimethylacetamidine, C4H10N2", "Me-amd": "N,N'-dimethylacetamidinate, C4H9N2"}, "about": "A calculated cycle of thermal atomic layer deposition (ALD), in growth on one face of the film itself, so it says nothing of nucleation on another material. Its values are calculated, and use a measurement only where they say so. The precursor and the process may never have been tried, and volatility wasn't calculated. * marks an adsorbed species, (g) a gas and (s) a solid. Formulas show which atoms are joined, and no multiple bonds.", "caveat": "In rev-vdW-DF2's tests of this slab with Cl, CO and an adatom, a finer k-mesh than the energies' moved an energy of adsorption by up to 0.01 eV (0.6%), a wider cell (where the site was the same) by 0.01 eV (0.6%), and more held layers by 0.13 eV (7.0%), where the percentages are of those energies' mean size.", "series": ["Thermal ALD on Ru(10-15) with H2, in which the metal's precursor changes", "Thermal ALD on Ru(10-15) from Ru(Me-amd)2(CO)2, in which the co-reactant changes", "Thermal ALD from Ru(Me-amd)2(CO)2 and H2, in which the film or its face changes"], "conditions": "Ru(Me-amd)2(CO)2 at 10 Pa for 2 s, then H2 at 100 Pa for 10 s, each followed by 5 s in vacuum.", "method": {"slab": "The slab was cut from the crystal at rev-vdW-DF2's lattice (a = 2.711, c = 4.276 Å), and is 7.2 Å thick, with its lowest 50% of atoms held. It has narrow (0001) terraces, between steps of both close-packed sorts.", "dft": "Plane-wave PAW DFT in our DFT code. Each adsorbed fragment and each step was calculated alone on a slab about 11 to 14 Å wide. Learned potentials proposed poses and paths, and rev-vdW-DF2 gave the structures and the adsorbates' harmonic vibrations. r²SCAN+rVV10, optB88-vdW and RPBE are single points on those. optB88-vdW is close kin to rev-vdW-DF2, so their agreement shows little. RPBE has no dispersion, and can leave a molecule unbound on those structures, which acts as a false barrier to its landing, so its kinetics means little for bulky precursors.", "network": "The steps were listed by rule: the loss of each ligand, the scissions of small fragments, chosen transfers of H and of ligands, and the ways to volatile products. A step outside that list may be faster. A metal complex or silane that any of our cycles doses is taken only in the pose in which it lands, even where a step makes it on the face. Some have a form that is lower by 0.2 to about 2 eV, so such a step can be far too slow. A larger ligand breaks down only by the one or two routes that a rough search with the learned potential PET-MAD found easiest, and takes H in one order. That choice matters: for one Ru precursor, adding other cycles' carbon fragments cut the growth 7 to 600 times, and the precursor's own deposition thousands of times.", "rates": "Harmonic transition-state theory, on the adsorbates' own modes less a saddle's lowest, with those under 50 cm⁻¹ raised to that, and ideal gases with their full entropy. There's no tunnelling, and equivalent paths count once. Diffusion and a molecule's landing in its adsorbed state are assumed to have no barrier. An atom joins or leaves a solid, with no barrier, as a bare adatom. On a flat face a lone one usually lies well above the solid, so the last ligand may leave more easily at a real step or island. A metal atom can also do so with one of the face's O, as at a kink, and in a further run with one halogen. Either can give etching, which may or may not be real. Where DFT's layers of a compound film's own elements, or of Al or Zn, gather into islands, atoms also pass straight between those and the solids, which can speed etching as well as growth, though a step's values are a lone adatom's. Other atoms first have to leave theirs.", "simulation": "Our own mean-field rate equations, with 15 sites a nm² and nothing fitted to measurements, ran from the clean face for up to 100 cycles. Residues can go on building up for thousands, so even a growth that isn't marked as still changing may later fall, or stop. By-products never return, one with a metal, Si or B but no C or H leaves no faster than its vapour pressure in that functional allows (where it isn't also a reactant, and the calculated solids and 100 Pa of O2 can make it up; RPBE's is often many powers of ten above the others', and can give false etching), and the face keeps its structure. In a cycle, residues stay on top and block the face, and a solid that their chemical potentials favour is only noted. The precursor was also run by itself, on the steps that all its cycles on this face share, and once more with its metal's carbides, nitrides, oxides and phosphides free to grow and one atomic layer of the film within reach. Any carbon of its own can also become graphite, with no barrier, in a third such run, and in no other. In those three its own O, and its N except on a nitride, are crowded as its other fragments are. No other solid has a surface of its own, so the model can miss the growth of an oxide that ends a real window. The cycles ended sooner only where they repeated exactly, or were very slow to integrate. Any others are marked as still changing if their deposit varied by over 5% plus 0.005 atoms a nm² in the last 30, unless they swing. A swing's mean can depend on the time steps. Bare foreign adatoms that are under 1e-20 a site name no solid, unless the face also holds islands of them, or bare carbon chains.", "crowding": "A fragment's binding weakens as in DFT's layers of it, or of one with the same two or more atoms other than H, and steeply beyond the densest, which a small cell can make too sharp for a large ligand. Any other, and NH3, is raised by the layer's spreading pressure times its van der Waals footprint, and if it's volatile by at most its binding. Any attraction in DFT's layers is left out, unless single atoms gather into islands. A gas with a calculated vapour pressure counts as volatile above 1e-4 Pa, a sharp switch that can itself start or stop the growth. Only this cycle's own layers lend their curves, so another cycle on this face may crowd the same fragment differently. A molecule that may lie on top of the layer takes almost no room, so one that evaporates slowly can pile up past a layer. A metal complex's saddle is raised as its reactants are, and any other by the mean of its two sides. There are no hydrogen bonds between unlike species, so NH3 and H2O are hindered too much. In 5678 of our rev-vdW-DF2 calculations of a fragment or a saddle in a layer of another, made after this rule was chosen, the mean rise was 0.52 eV, and 0.80 eV by this rule, whose mean error was 0.50 eV (77% of the rises' mean size). 40% of those layers were of O, CO, Cl or F, and 75% on pure metals. A full layer can jam, since a step's products need their whole size in it, which can give a false lack of growth. Growth can be very sensitive to those sizes: making one residue 7% smaller cut one cycle's a hundredfold, and giving fragments that differ only in H their own sizes, in place of one, moved some onsets by over 200 K, in several functionals alike. The model also assumes that H crowds only H, that bare metal atoms crowd only each other, that a co-reactant's own O, N, halogen, Si, B, Al or Zn species crowd only each other (but for O beside a halide or oxide precursor), and that all the rest crowd each other. In DFT's layers those groups do crowd each other. The assumption stands in for a real layer's defects and for reactions on top of it, so the groups' amounts can add up to more than a real face holds. One further run has a single group. Where a layer was calculated in two cells, and its lone fragment binds more strongly in the wider one than in the narrower, that gain is left out, as is any smaller repulsion."}, "checks_against_measurements": ["This model missed our pass mark against published processes (70% of each outcome right, and temperatures within 50 K, better than guessing their median and 75% in order). So did an earlier version, whose cases guided its changes. It ran at its own doses, on flat faces, and is fitted to no case, but wasn't built blind to any. Growth counted, self-limited or not, at any temperature that the paper tried, unless one foreign solid stayed favoured. The figures are rev-vdW-DF2's. Its new cases are too few for a pass. Of 6 processes that grew the metal, it grew it in 3, but all of those are just old cases with one more dose. In 6 that grew an oxide or a nitride, it grew no metal, but nothing else either. For 7 precursors, its temperatures of decomposition were a mean 219 K from the published ones (42% of the absolute temperature; +162 K with its sign), or 120 K (23%; +40 K) if their carbon can become graphite, against 85 K for guessing their median. Many of the published ones are only upper bounds, and one is disputed. On the old cases, which are no test of the changes, it grew the metal in 19 of the 24 that did (RPBE in 4, and rev-vdW-DF2 in 2 if every adsorbate crowds every other), and wrongly in 3 of the 11 that didn't. It was off by 78 K (16%; +58 K) in 18 lowest reported temperatures of growth, against 47 K for guessing, and by 267 K (50%; +255 K) in 8 of decomposition, or 126 K (24%; +37 K) with graphite, against 86 K. Temperatures outside 50 to 650 °C count as those ends, and without graphite 9 of the 15 precursors didn't decompose below 650 °C. Most of the processes that grew the metal burn the ligands of Ru, Rh or Ir, and none confirms the model's growth from a chloride, or of a silicide or an aluminide.", "Against the tabulated enthalpies of 26 whole reactions of 12 precursors (halides, carbonyls and RuO₄), for each molecule of precursor, the mean absolute error was 1.57 eV (47% of the mean size) in rev-vdW-DF2, 1.59 (47%) in r²SCAN+rVV10, 1.94 (57%) in optB88-vdW and 1.76 (52%) in RPBE. Every one was too far uphill in every method, so the methods' spread doesn't show this error. VASP repeated three of them in all but RPBE, and was a further 0.05 to 0.36 eV uphill (2% to 13% of the error). In rev-vdW-DF2, 93 differences between them of over 0.3 eV (5.1 on average) were 15% off, and 95% had the right sign. So rev-vdW-DF2 missed our pass mark (0.5 eV and 15%). For 3 that burn two precursors' ligands, the mean absolute error was 5.53 eV (8.9% of the mean size) in rev-vdW-DF2, 4.46 (7.1%) in r²SCAN+rVV10, 5.67 (9.1%) in optB88-vdW and 4.88 (7.8%) in RPBE. So rev-vdW-DF2 missed our pass mark (the same).", "Against 15 barriers of small molecules on Ru, Rh, Ir and NiAl, derived from measurements (three are those of functionals that match molecular beams, one of them RPBE), the mean absolute error was 0.41 eV (46% of the mean size) in rev-vdW-DF2, 0.50 (55%) in r²SCAN+rVV10, 0.35 (39%) in optB88-vdW and 0.16 (18%) in RPBE. On average rev-vdW-DF2 put the 7 from the gas 0.56 eV (77%) too low, the 5 splittings on the surface 0.29 eV (31%) too low and the 3 recombinations 0.28 eV (22%) too high. In rev-vdW-DF2, 29 differences between them of over 0.2 eV (0.87 on average) were 58% off, and 86% had the right sign. So rev-vdW-DF2 missed our pass mark (0.2 eV and 25%, with differences under 50% off and 85% right in sign). RPBE met it. Trends between faces are barely tested. No measured case had a halogen, a precursor or a large ligand, or was on Mo or a silicide.", "Against 9 binding energies of H, O and small molecules on Ru, Rh and Ir, derived from measurements, the mean absolute error was 0.33 eV (29% of the mean size) in rev-vdW-DF2, 0.49 (43%) in r²SCAN+rVV10, 0.33 (29%) in optB88-vdW and 0.29 (25%) in RPBE. In rev-vdW-DF2, all of them were too strong. RPBE's error is mostly that of NH₃ and two alkanes, which it binds too weakly or not at all. In rev-vdW-DF2, 7 differences between them of over 0.2 eV (0.61 on average) were 25% off, and 100% had the right sign. So rev-vdW-DF2 missed our pass mark (0.2 eV and 25%, with differences under 50% off and 85% right in sign). Trends between faces are barely tested. No measured case had a halogen, a precursor or a large ligand, or was on Mo or a compound."], "this_network": {"fragments": 78, "steps": {"with a saddle": 125, "with no saddle on their lowest proposed path": 1, "with an estimated top": 1}, "layers": 17}, "how_steps_are_given": "Each functional's list is the reaction energy and the barrier (electronic, in eV), and log10 of the rate constant per second at 200, 300 and 400 °C. All are for the bare face, and count from reactants that lie apart, so crowding changes them. A rate is the constant times each reactant's coverage, and a landing's is for one site at its dose's pressure. The bonds and the prefactor are rev-vdW-DF2's, and the prefactor goes with the electronic barrier at 300 °C. The lists of fastest steps rank only scissions, chosen transfers and desorption, and not additions or most other reverse steps, which may be faster.", "cycle": {"simulation": "rev-vdW-DF2's at 100 °C", "outcome": "self-limited growth", "its last cycle's balance for each Ru atom, to two figures, without traces but with side reactions, which an endless supply of gas can make huge": "Ru(Me-amd)2(CO)2(g) → Ru(s) + 2 CH3NC(CH3)NCH2(g) + 0.12 HCN(g) + 2 CO(g) + 1.1 H2(g)", "doubt": "For its gases to leave at 100 °C, the model's crowding has to weaken their binding: CH3NC(CH3)NCH2's by at least 2.2 eV. On a real face they may stay, or react in another way.", "route": "One closed route along that cycle's net flows, for one unit of Ru. Others run beside it, so its net reaction needn't be the balance. On balance this route takes up no H2.", "net": {"reaction": "Ru(Me-amd)2(CO)2(g) → Ru(s) + 2 CH3NC(CH3)NCH2(g) + 2 CO(g) + H2(g)", "electronic energy, and free energy at 200, 300 and 400 °C with each gas at 1 bar, in eV": {"rev-vdW-DF2": [4.64, 1.37, 0.79, 0.21], "r²SCAN+rVV10": [5.06, 1.79, 1.21, 0.63], "optB88-vdW": [4.64, 1.37, 0.79, 0.21], "RPBE": [3.76, 0.49, -0.09, -0.67]}, "agreement": "The functionals disagree on the sign at 300 °C, where they differ by up to 1.30 eV, or 181% of its mean size.", "by_other_methods": {"about": "Enthalpy at 298 K, partly from measurement. The gases and the solid's free atoms are in each method, in Gaussians, with rev-vdW-DF2's vibrations. The atoms condense by their elements' measured enthalpies of sublimation (CRC Handbook, 2000), and a compound forms from its elements in rev-vdW-DF2. It has no spin–orbit coupling, whose lowering of a heavy atom would put deposition further downhill. No rate or simulation uses it. Against the tabulated enthalpies of 12 reductions of gaseous halides and oxides by H₂, the mean absolute error was 0.46 eV (20% of the mean size) in ωB97M-V, 0.55 (23%) in ωB97M(2) and 0.35 (15%) in CCSD(T). So ωB97M-V missed our pass mark (0.5 eV and 15%). On the 26 reactions by which the slabs' methods were checked, the mean absolute error was 0.72 eV (21% of the mean size) in ωB97M-V, 0.85 (25%) in ωB97M(2) and 0.32 (9.4%) in CCSD(T). On the 3 that burn ligands, the mean absolute error was 1.68 eV (2.7% of the mean size) in ωB97M-V, 1.68 (2.7%) in ωB97M(2) and 0.32 (2.1%) in CCSD(T) (on the 1 that gave a value). No scored case had Rh or Ir.", "enthalpy_at_25_°C_eV": {"CCSD(T)": 3.5, "ωB97M-V": 3.1, "ωB97M(2)": 3.92}}}, "doses": [{"dose": "Ru(Me-amd)2(CO)2", "sum": "Ru(Me-amd)2(CO)2(g) → Ru(s) + 2 CH3NC(CH3)NCH2(g) + 2 CO(g) + 2 H*", "steps": [{"step": "Ru(Me-amd)2(CO)2(g) → Ru(Me-amd)2(CO)2*", "rev-vdW-DF2": [-5.67, 0.0, 3.6, 3.6, 3.6], "r²SCAN+rVV10": [-6.44, 0.0, 3.6, 3.6, 3.6], "optB88-vdW": [-5.54, 0.0, 3.6, 3.6, 3.6], "RPBE": [-1.88, 0.0, 3.6, 3.6, 3.6]}, {"step": "Ru(Me-amd)2(CO)2* → Ru(Me-amd)(CO)2* + Me-amd*", "rev-vdW-DF2": [-1.55, 0.14, 11.5, 11.8, 12.0], "r²SCAN+rVV10": [-1.64, 0.12, 11.8, 12.0, 12.2], "optB88-vdW": [-1.56, 0.08, 12.2, 12.4, 12.5], "RPBE": [-2.07, 0.04, 12.5, 12.6, 12.7], "bonds_at_the_saddle": "Ru–N 2.56 Å", "log10_prefactor": 13.0}, {"step": "Ru(Me-amd)(CO)2* → Ru(CO)2* + Me-amd*", "rev-vdW-DF2": [-0.21, 0.22, 10.8, 11.2, 11.5], "r²SCAN+rVV10": [-0.23, 0.24, 10.6, 11.1, 11.4], "optB88-vdW": [-0.19, 0.16, 11.5, 11.8, 12.0], "RPBE": [-0.59, 0.0, 13.0, 13.1, 13.1], "bonds_at_the_saddle": "Ru–N 2.76 Å", "log10_prefactor": 13.2}, {"step": "Me-amd* → CH3NC(CH3)NCH2* + H*", "times": "2", "rev-vdW-DF2": [-0.16, 0.67, 7.3, 8.3, 9.0], "r²SCAN+rVV10": [-0.19, 0.7, 7.0, 8.1, 8.8], "optB88-vdW": [-0.1, 0.77, 6.3, 7.5, 8.3], "RPBE": [-0.09, 0.85, 5.5, 6.8, 7.7], "bonds_at_the_saddle": "C–H 1.54 Å", "log10_prefactor": 14.2}, {"step": "CH3NC(CH3)NCH2* → CH3NC(CH3)NCH2(g)", "times": "2", "rev-vdW-DF2": [3.74, 3.74, -20.5, -13.6, -8.9], "r²SCAN+rVV10": [4.12, 4.12, -24.5, -17.0, -11.7], "optB88-vdW": [3.71, 3.71, -20.1, -13.4, -8.6], "RPBE": [2.32, 2.32, -5.3, -1.1, 1.8], "log10_prefactor": 19.2}, {"step": "Ru(CO)2* → Ru(CO)* + CO*", "rev-vdW-DF2": [-0.23, 0.05, 11.8, 12.0, 12.0], "r²SCAN+rVV10": [-0.3, 0.03, 12.1, 12.2, 12.2], "optB88-vdW": [-0.16, 0.02, 12.1, 12.2, 12.2], "RPBE": [0.05, 0.05, 11.8, 11.9, 12.0], "bonds_at_the_saddle": "Ru–C 2.24 Å", "log10_prefactor": 12.4}, {"step": "Ru(CO)* → Ru* + CO*", "rev-vdW-DF2": [-0.05, 0.19, 10.5, 10.8, 11.1], "r²SCAN+rVV10": [-0.1, 0.19, 10.5, 10.8, 11.1], "optB88-vdW": [-0.01, 0.19, 10.5, 10.9, 11.1], "RPBE": [0.27, 0.27, 9.6, 10.1, 10.5], "bonds_at_the_saddle": "Ru–O 2.94 Å", "log10_prefactor": 12.5}, {"step": "CO* → CO(g)", "times": "2", "rev-vdW-DF2": [2.17, 2.17, -6.0, -2.1, 0.7], "r²SCAN+rVV10": [2.4, 2.4, -8.5, -4.1, -1.1], "optB88-vdW": [2.03, 2.03, -4.6, -0.9, 1.7], "RPBE": [1.42, 1.42, 2.0, 4.5, 6.3], "log10_prefactor": 17.0}, {"step": "Ru* → Ru(s)", "reaction_energy_eV": {"rev-vdW-DF2": -0.42, "r²SCAN+rVV10": -0.42, "optB88-vdW": -0.39, "RPBE": -0.36}}]}, {"dose": "H2", "sum": "2 H* → H2(g)", "steps": [{"step": "2 H* → H2*, with no saddle by assumption", "note": "Many starts of H2* fell apart as they relaxed on the learned potential PET-MAD, so the simulation lets it split and rejoin with no saddle, beside any path that has one. DFT didn't test that.", "reaction_energy_eV": {"rev-vdW-DF2": 0.68, "r²SCAN+rVV10": 0.75, "optB88-vdW": 0.67, "RPBE": 0.64}}, {"step": "H2* → H2(g)", "rev-vdW-DF2": [0.61, 0.61, 7.9, 9.0, 9.7], "r²SCAN+rVV10": [0.76, 0.76, 6.3, 7.6, 8.5], "optB88-vdW": [0.55, 0.55, 8.5, 9.5, 10.1], "RPBE": [0.41, 0.41, 10.0, 10.7, 11.1], "log10_prefactor": 14.3}]}]}, "competing_reactions": {"fastest_steps_of_each_reactant_and_ligand": {"Ru(Me-amd)2(CO)2*": [{"step": "Ru(Me-amd)2(CO)2* → Ru(Me-amd)(CO)2* + Me-amd*", "values": "as above"}, {"step": "Ru(Me-amd)2(CO)2* → Ru(Me-amd)2(CO)* + CO*", "note": "Its top is the highest of several saddles.", "rev-vdW-DF2": [-1.06, 0.45, 8.1, 8.9, 9.5], "r²SCAN+rVV10": [-1.11, 0.54, 7.1, 8.1, 8.8], "optB88-vdW": [-1.07, 0.48, 7.8, 8.7, 9.3], "RPBE": [-1.18, 0.49, 7.6, 8.5, 9.2], "bonds_at_the_saddle": "Ru–C 3.23 Å", "log10_prefactor": 12.9}, {"step": "Ru(Me-amd)2(CO)2* → Ru(CH3NC(CH3)NCH2)(Me-amd)(CO)2* + H*", "note": "Its top is the highest of several saddles.", "rev-vdW-DF2": [-0.29, 0.73, 7.2, 8.3, 9.1], "r²SCAN+rVV10": [-0.34, 0.82, 6.3, 7.6, 8.5], "optB88-vdW": [-0.24, 0.87, 5.8, 7.1, 8.1], "RPBE": [-0.15, 0.93, 5.2, 6.6, 7.7], "bonds_at_the_saddle": "C–H 1.58 Å", "log10_prefactor": 14.8}, {"step": "Ru(Me-amd)2(CO)2* → Ru(Me-amd)2(CO)2(g)", "rev-vdW-DF2": [5.67, 5.67, -35.4, -24.9, -17.5], "r²SCAN+rVV10": [6.44, 6.44, -43.6, -31.6, -23.3], "optB88-vdW": [5.54, 5.54, -34.1, -23.8, -16.6], "RPBE": [1.88, 1.88, 4.9, 8.4, 10.8], "log10_prefactor": 25.0}], "H2*": [{"step": "H2* → 2 H*, with no saddle by assumption", "note": "Many starts of H2* fell apart as they relaxed on the learned potential PET-MAD, so the simulation lets it split and rejoin with no saddle, beside any path that has one. DFT didn't test that.", "reaction_energy_eV": {"rev-vdW-DF2": -0.68, "r²SCAN+rVV10": -0.75, "optB88-vdW": -0.67, "RPBE": -0.64}}, {"step": "H2* → 2 H*", "rev-vdW-DF2": [-0.68, 0.11, 12.3, 12.5, 12.6], "r²SCAN+rVV10": [-0.75, 0.07, 12.7, 12.8, 12.8], "optB88-vdW": [-0.67, 0.12, 12.1, 12.3, 12.4], "RPBE": [-0.64, 0.13, 12.1, 12.2, 12.4], "bonds_at_the_saddle": "H–H 1.23 Å", "log10_prefactor": 13.4}, {"step": "H2* → H2(g)", "values": "as above"}], "Me-amd*": [{"step": "Me-amd* → CH3NC(CH3)NCH2* + H*", "values": "as above"}], "CO*": [{"step": "CO* → C* + O*", "rev-vdW-DF2": [-0.33, 0.89, 3.5, 5.1, 6.2], "r²SCAN+rVV10": [-0.4, 0.94, 3.0, 4.7, 5.9], "optB88-vdW": [-0.28, 0.9, 3.3, 5.0, 6.1], "RPBE": [-0.35, 0.93, 3.1, 4.8, 6.0], "bonds_at_the_saddle": "C–O 1.93 Å", "log10_prefactor": 13.0}, {"step": "CO* → CO(g)", "values": "as above"}]}, "the_precursor_alone": {"about": "One dose and purge of the precursor on the clean face at 400 °C, in rev-vdW-DF2's simulation.", "gases_given_off_less_taken_up_per_nm2": {"H2(g)": 35, "CO(g)": 20, "HCN(g)": 17, "CH3NC(CH3)NCH2(g)": 11, "Ru(Me-amd)2(CO)2(g)": -9.9, "N2(g)": 0.1, "CO2(g)": 0.014}, "left_on_each_nm2": {"C2*": 8.6}, "doubt": "For its gases to leave at 400 °C, the model's crowding has to weaken their binding: CH3NC(CH3)NCH2's by at least 1.1 eV. On a real face they may stay, or react in another way.", "one_of_its_routes": "Ru(Me-amd)2(CO)2(g) → Ru(s) + 2 CH3NC(CH3)NCH2(g) + 2 CO(g) + H2(g)", "steps": [{"step": "Ru(Me-amd)2(CO)2(g) → Ru(Me-amd)2(CO)2*", "values": "as above"}, {"step": "Ru(Me-amd)2(CO)2* → Ru(Me-amd)(CO)2* + Me-amd*", "values": "as above"}, {"step": "Ru(Me-amd)(CO)2* → Ru(Me-amd)(CO)* + CO*", "rev-vdW-DF2": [-0.17, 0.08, 12.0, 12.2, 12.3], "r²SCAN+rVV10": [-0.22, 0.09, 11.8, 12.0, 12.2], "optB88-vdW": [-0.1, 0.04, 12.4, 12.5, 12.6], "RPBE": [-0.2, 0.0, 13.0, 13.1, 13.1], "bonds_at_the_saddle": "Ru–C 2.26 Å", "log10_prefactor": 12.9}, {"step": "Ru(Me-amd)(CO)* → Ru(Me-amd)* + CO*", "rev-vdW-DF2": [-0.17, 0.15, 11.4, 11.6, 11.8], "r²SCAN+rVV10": [-0.23, 0.21, 10.7, 11.1, 11.4], "optB88-vdW": [-0.09, 0.1, 11.9, 12.1, 12.2], "RPBE": [0.1, 0.1, 11.6, 11.8, 12.0], "bonds_at_the_saddle": "Ru–C 2.36 Å", "log10_prefactor": 12.9}, {"step": "Ru(Me-amd)* → Ru* + Me-amd*", "note": "Its lowest proposed path had no saddle. Any further barrier is the height of a pose on that path over the lowest one.", "rev-vdW-DF2": [-0.16, 0.25, 11.0, 11.6, 12.0], "r²SCAN+rVV10": [-0.18, 0.3, 10.6, 11.2, 11.6], "optB88-vdW": [-0.17, 0.22, 11.4, 11.8, 12.2], "RPBE": [-0.17, 0.13, 12.4, 12.7, 12.9], "log10_prefactor": 13.8}, {"step": "Me-amd* → CH3NC(CH3)NCH2* + H*", "times": "2", "values": "as above"}, {"step": "CH3NC(CH3)NCH2* → CH3NC(CH3)NCH2(g)", "times": "2", "values": "as above"}, {"step": "CO* → CO(g)", "times": "2", "values": "as above"}, {"step": "2 H* → H2*, with no saddle by assumption", "values": "as above"}, {"step": "H2* → H2(g)", "values": "as above"}, {"step": "Ru* → Ru(s)", "values": "as above"}]}, "by_thermodynamics": {"about": "Each reactant's most favourable overall reaction by itself or with the film, whatever its rate, among the calculated solids and this network's gases, by rev-vdW-DF2's free energy at 300 °C.", "Ru(Me-amd)2(CO)2": {"reaction": "Ru(Me-amd)2(CO)2(g) → Ru(s) + 9/2 C(s) + CO2(g) + 2 N2(g) + 9/2 CH4(g)", "electronic energy, and free energy at 200, 300 and 400 °C with each gas at 1 bar, in eV": {"rev-vdW-DF2": [-3.36, -7.7, -8.5, -9.28], "r²SCAN+rVV10": [-3.4, -7.74, -8.54, -9.33], "optB88-vdW": [-3.38, -7.72, -8.52, -9.3], "RPBE": [-4.24, -8.58, -9.38, -10.17]}, "agreement": "The functionals agree on the sign at 300 °C, where they differ by up to 0.88 eV, or 10% of its mean size."}, "H2": "none"}, "decomposition_in_the_gas": {"method": "Single points in Gaussian bases in our DFT code, on PBE0-D3(BJ) structures, for the single steps that a search with the learned potential OrbMol-v2 found likeliest. Saddles have transition-state theory's rates, and bonds that break without one a ceiling, from rejoining at every collision. The rates are for 10 Pa of the vapour in 100 Pa of N2, and are forward ones alone, so less is lost where the products rejoin. Surfaces, chains and routes of several steps aren't counted, and can be far faster. Against 5 measured rates of silanes' and aluminium alkyls' eliminations at high pressure, the rates were off by a mean factor of 18.1 in ωB97M-V, 19.8 in PBE0-D3(BJ) and 86.0 in r²SCAN-D4. As free-energy barriers, in ωB97M-V, 8 differences between them of over 0.2 eV (0.68 on average) were 29% off, and 100% had the right sign. So ωB97M-V missed our pass mark (tenfold, with differences under 50% off and 85% right in sign). No transition metal's rate was checked, nor the slowing at low pressure. These rates aren't in the simulation.", "Ru(Me-amd)2(CO)2": {"fastest_at_400_°C": "Ru(Me-amd)2(CO)2 → Ru(Me-amd)2(CO) + CO", "log10 of a ceiling on the calculated channels' forward rate per second at 200, 300 and 400 °C": {"ωB97M-V": [0.5, 3.6, 5.7], "PBE0-D3(BJ)": [-1.7, 1.6, 4.0], "r²SCAN-D4": [-1.7, 2.1, 3.8], "ωB97M(2)": [-1.5, 2.0, 4.4], "CCSD(T)": [-0.5, 2.7, 5.0]}}, "H2": {"fastest_at_400_°C": "H2 → 2 H", "log10 of a ceiling on the calculated channels' forward rate per second at 200, 300 and 400 °C": {"ωB97M-V": [-39.8, -31.6, -25.8], "PBE0-D3(BJ)": [-38.0, -30.1, -24.5], "r²SCAN-D4": [-39.4, -31.3, -25.6], "ωB97M(2)": [-39.8, -31.6, -25.8], "CCSD(T)": [-40.2, -31.9, -26.1]}}}}, "simulated_growth": {"about": "Simulated every 25 °C. Growth is the metal's atoms a nm² in the last cycle, and counts from 0.15. It's unlimited, as in chemical vapour deposition, if it's over 30 or if a dose of the precursor by itself still deposits over a quarter as much after 200 to 1,900 s of it, on the shared steps, which lack any traps or routes that this cycle's add. That deposit may then still be changing, by tenfold or more. What one reactant deposits otherwise is named at about that share, and etching is a net loss of the metal. Such rates assume an endless supply of gas. Self-limited growth needn't be saturated, since the cycle may clear the residues that stop a reactant by itself. A window is where growth is self-limited, the metal's share of the deposit is within 9 at.% of the film's, the precursor doesn't go on depositing with its residues, and no foreign solid is named. One is named only if it's favoured at the end of every dose (in unlimited growth, of the precursor's), among the elements and the incomplete set of compounds, nearly all binary, that were calculated. The face also has to hold over one atom a nm² of each of its foreign elements, even if only in whole ligands, so a solid may be favoured within a window too. Of several, the one that gains most for each of its atoms is named, though another may be more stable. Where the cycles swing, and no solid passes that test in all of them, one that passes it in over half of them is named. Wherever growth passed those tests as self-limited, up to five cycles were also run with the precursor's dose 100 times as long, and likewise with that of any co-reactant with Al or Zn. The precursor's part of a deposit is its metal, and that co-reactant's is all the rest. Unless that part was then under 4.5 atoms a nm², or under 7.5 times the usual growth, whole runs followed with the dose 10 and 100 times as long, and one that swings gives its mean. A rise from one length to the next is steep if each usual dose's length adds over 0.15 atoms a nm², and over a quarter of the usual growth. Growth doesn't count as self-limited where that part passes 45 atoms a nm² (80 for the precursor on a metal, with a co-reactant of Si or B, or with one of Al or Zn where the precursor alone deposits under 0.15) with or after a steep rise, even if it then levels off. Where the hundredfold dose gave under 45, but over 13.5 and over 22.5 times the usual growth, a dose 1,000 times as long was run too, which counts only if its own rise is steep. All those runs start from the clean face, which a longer dose can poison sooner, so a rise can be missed. The amounts are given up to 400 °C, and not for the further runs. All four functionals put every checked deposition from a halide, a carbonyl or RuO4 too far uphill, by about half of its enthalpy's mean size, so a lack of growth, or etching, may be false even where they agree.", "doubt": "In the model all sites are alike, and each fragment and top has the best place that was found, so on this face every site can act as the step's edge, and the terraces have no paths of their own. As the precursor lands, a ligand already lets go of much of its hold on the metal, so its binding includes that, and its first barriers aren't those of the whole molecule. Whether a search finds such a form is partly chance, and can make similar precursors' binding differ by over 2 eV. The precursor's carbon has no sink in the model's main runs, so any that stays shuts the face, and limits the growth by assumption. A lack of deposition by the precursor alone, or a window's upper end, is therefore no sign that it's stable. In the other limit, if its carbon can also become graphite with no barrier, which may be too easy, the precursor alone first goes on depositing at 125 °C in rev-vdW-DF2. Only bare C atoms and chains become graphite, so any other fragments can jam the face, and delay that by over 100 K. Growth counts as self-limited at 75 to 650 °C in optB88-vdW; 275 to 300 and 400 to 650 °C in RPBE, though it's unlimited at a lower temperature. Only thresholds tell the two apart, so it may still rise in step with the dose. At 125 °C in optB88-vdW the cycles don't settle, but swing, and their mean is given. Such swings need the model's uniform layer, and may not be real. Whether rev-vdW-DF2 has a window rests on which adsorbates are assumed to crowd each other.", "rev-vdW-DF2": {"outcomes": {"50 to 75 °C": "no growth of Ru, with solid C favoured", "100 °C": "self-limited growth", "125 to 650 °C": "self-limited growth, with solid C favoured"}, "°C": [100, 150, 200, 250, 300, 350, 400], "Ru in a cycle": [0.18, 3.2, 2.8, 3.8, 3.3, 2.5, 2.0], "Ru from the precursor alone, with no sink for its carbon": [0.029, 0.012, 0.0051, 0.007, 0.012, 0.015, 0.028], "Ru from the precursor alone, if its residues can form solids, and its carbon graphite, with no barrier": [0.067, 5.2, 15, 44, 110, 280, 640], "atoms a nm² in a cycle with longer doses of Ru(Me-amd)2(CO)2": {"125 °C": {"times as long": [1, 10, 100], "Ru": [0.82, 2.1, 12]}, "150 °C": {"times as long": [1, 10, 100], "Ru": [3.2, 11, 27]}, "175 °C": {"times as long": [1, 10, 100], "Ru": [2.5, 13, 28]}}, "still_changing_in_the_last_cycle": "50 to 100 °C", "earlier_cycles_that_did_grow_where_the_last_doesn't,_if_ten_or_more": {"50 °C": 40, "75 °C": 29}, "C left in broken ligands by its first dose": [10, 11, 12, 16, 17, 17, 17], "at_75_°C_where_the_cycles_give_no_growth": {"left_on_each_nm2": {"H*": 6.0, "CN*": 1.8, "CH3CNC*": 1.4, "CHCNC*": 1.2}, "most_limiting_step": "None was confirmed. Making HCN* → HCN(g) ten times faster both ways raises the growth a few cycles later from 0.088 to 0.21, the most of 16 tried that pile up no residue, but that gain fades. Over the last 20 of 200 more cycles the mean growth is 0.043 with that haste, and 0.044 without. No other step was followed so long."}}, "r²SCAN+rVV10": {"outcomes": {"50 °C": "no growth of Ru", "75 to 100 °C": "no growth of Ru, with solid C favoured", "125 °C": "no growth of Ru", "150 to 650 °C": "self-limited growth, with solid C favoured"}, "°C": [100, 150, 200, 250, 300, 350, 400], "Ru in a cycle": [0.021, 0.17, 1.6, 3.9, 3.0, 2.2, 1.7], "Ru from the precursor alone, with no sink for its carbon": [0, 0.027, 0.0097, 0, 0, 0, 0], "Ru from the precursor alone, if its residues can form solids, and its carbon graphite, with no barrier": [0, 0.17, 13, 38, 130, 350, 860], "still_changing_in_the_last_cycle": "75 and 125 °C", "C left in broken ligands by its first dose": [10, 11, 12, 17, 18, 18, 18], "at_125_°C_where_the_cycles_give_no_growth": {"left_on_each_nm2": {"H*": 6.0, "CHCNC*": 2.5, "CH3CNHC*": 0.78, "C2*": 0.56}, "most_limiting_step": "CH3NC(CH3)NCH2* → CH3NC(CH3)NCH2(g), in the dose and purge of Ru(Me-amd)2(CO)2. Its barrier on the bare face is 4.12 eV. Made ten times faster both ways, it raises the growth a few cycles later from 0.029 to 0.15, the most of 21 tried that pile up no residue. Over the last 20 of 200 more cycles the mean growth is 0.13 with that haste, and 0.019 without."}}, "optB88-vdW": {"outcomes": {"50 °C": "unlimited growth, with solid C favoured", "75 to 125 °C": "self-limited growth", "150 to 650 °C": "self-limited growth, with solid C favoured"}, "°C": [100, 150, 200, 250, 300, 350, 400], "Ru in a cycle": [0.27, 22, 22, 9.9, 8.0, 6.9, 5.7], "Ru from the precursor alone, with no sink for its carbon": [0, 0, 0.017, 0.017, 0.023, 0.023, 0.029], "Ru from the precursor alone, if its residues can form solids, and its carbon graphite, with no barrier": [0, 0, 110, 700, 3100, 8400, 18000], "still_changing_in_the_last_cycle": "50 to 100 °C", "where_the_layer_swings_from_cycle_to_cycle_so_that_the_last_ones'_mean_is_given": "125 °C", "C left in broken ligands by its first dose": [10, 14, 17, 18, 18, 17, 17]}, "RPBE": {"outcomes": {"50 to 100 °C": "no growth of Ru", "125 to 175 °C": "unlimited growth, with solid C favoured", "200 to 250 °C": "growth; the deposit rises steeply with a longer dose of Ru(Me-amd)2(CO)2, to several layers", "275 to 300 °C": "self-limited growth", "325 to 375 °C": "growth; the deposit rises steeply with a longer dose of Ru(Me-amd)2(CO)2, to several layers", "400 to 650 °C": "self-limited growth"}, "°C": [100, 150, 200, 250, 300, 350, 400], "Ru in a cycle": [0.061, 1.1, 7.6, 20, 12, 5.8, 3.1], "Ru from the precursor alone, with no sink for its carbon": [0.059, 0.75, 1.9, 1.9, 0.2, 0.12, 0.086], "Ru from the precursor alone, if its residues can form solids, and its carbon graphite, with no barrier": [0.06, 1.4, 5.0, 21, 9.0, 0.61, 0.086], "atoms a nm² in a cycle with longer doses of Ru(Me-amd)2(CO)2": {"200 °C": {"times as long": [1, 10, 100], "Ru": [7.6, 60, 300]}, "225 °C": {"times as long": [1, 10, 100], "Ru": [16, 85, 240]}, "250 °C": {"times as long": [1, 10, 100], "Ru": [20, 68, 170]}, "275 °C": {"times as long": [1, 10, 100], "Ru": [17, 49, 130]}, "300 °C": {"times as long": [1, 10, 100], "Ru": [12, 36, 100]}, "325 °C": {"times as long": [1, 10, 100], "Ru": [8.2, 28, 81]}, "350 °C": {"times as long": [1, 10, 100], "Ru": [5.8, 20, 62]}, "375 °C": {"times as long": [1, 10, 100], "Ru": [4.2, 14, 47]}, "400 °C": {"times as long": [1, 10, 100], "Ru": [3.1, 10, 36]}}, "C left in broken ligands by its first dose": [12, 11, 3.8, 3.9, 4.1, 4.6, 6.7], "at_100_°C_where_the_cycles_give_no_growth": {"left_on_each_nm2": {"Ru(CH3NC(CH3)NCH2)*": 2.9, "H*": 0.28}, "most_limiting_step": "Ru(CH3NC(CH3)NCH2)* → Ru* + CH3NC(CH3)NCH2*, in the dose and purge of Ru(Me-amd)2(CO)2. Its barrier on the bare face is 1.08 eV. Made ten times faster both ways, it raises the growth a few cycles later from 0.061 to 0.33, the most of 10 tried that pile up no residue. Over the last 20 of 200 more cycles the mean growth is 0.32 with that haste, and 0.061 without. It makes a bare adatom, which real growth may not need."}}, "rev-vdW-DF2, if every adsorbate crowds every other": {"50 °C": "no growth of Ru, with solid C favoured", "75 to 100 °C": "unlimited growth, with solid C favoured", "125 °C": "growth, with solid C favoured; the deposit rises steeply with a longer dose of Ru(Me-amd)2(CO)2, to several layers", "150 to 225 °C": "unlimited growth, with solid C favoured", "250 to 650 °C": "self-limited growth, with solid C favoured"}}, "one_simulated_cycle": {"about": "Cycle 100 of rev-vdW-DF2's simulation at 100 °C, on each nm². Only the largest amounts are given.", "doses": [{"dose": "Ru(Me-amd)2(CO)2", "gases_given_off_less_taken_up": {"H2(g)": 0.45, "CO(g)": 0.36, "CH3NC(CH3)NCH2(g)": 0.35, "Ru(Me-amd)2(CO)2(g)": -0.18, "HCN(g)": 0.018}, "left_after_its_purge": {"H*": 5.0, "CHCNC*": 2.7, "CH3CNHC*": 0.59, "C2*": 0.53, "CH3CNC*": 0.47, "CN*": 0.41}}, {"dose": "H2", "gases_given_off_less_taken_up": {"H2(g)": -0.25}, "left_after_its_purge": {"H*": 5.3, "CHCNC*": 2.7, "CH3CNHC*": 0.65, "C2*": 0.54, "CH3CNC*": 0.44, "CN*": 0.42}}], "atoms_still_piling_up_in_each_cycle": {"C": 0.0087}}, "simulated_window_up_to_400_°C": {"rev-vdW-DF2": "100 °C", "r²SCAN+rVV10": "none", "optB88-vdW": "75 to 125 °C", "RPBE": "275 to 300 and 400 °C", "agreement": "The functionals disagree on whether there is one.", "rev-vdW-DF2, if every adsorbate crowds every other": "none", "what the precursor's own deposition leaves of each window if its carbon can also become graphite with no barrier": {"rev-vdW-DF2": "100 °C", "optB88-vdW": "75 to 125 °C", "RPBE": "400 °C"}, "caveat": "Within rev-vdW-DF2's window, a long dose of the precursor by itself favours solid C. It might go on decomposing on that solid, which the model can't show, so a real window may end far lower.", "solids_within_a_cycle": "At 100 °C rev-vdW-DF2 favours solid C after Ru(Me-amd)2(CO)2, by 0.73 eV an atom. The model keeps such atoms on top, for another dose to remove, so a real film may be less pure, or that solid.", "self-limited growth, without the window's other conditions": {"rev-vdW-DF2": "100 to 400 °C", "r²SCAN+rVV10": "150 to 400 °C", "optB88-vdW": "75 to 400 °C", "RPBE": "275 to 300 and 400 °C"}}}